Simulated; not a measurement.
{"material": "Sn(100) on B-ended AlB₂(0001) (aluminium diboride structure)", "family": "metal films on borides", "design": {"metal": "Sn(100)", "substrate": "AlB2(0001):B"}, "interface": "Sn(100) on B-ended AlB₂(0001) (aluminium diboride structure)", "metal_structure": "β-tin", "model": "A clean film on a clean face, at 0 K. It is strained to a common cell with at least six of its atoms to a layer, and never to a smaller one or a multiple of that, even where the two lattices match, so it usually meets the face at many different sites. The work of adhesion is the work to part them, or twice the metal's surface energy if that is less. The contact angle follows from it by the Young–Dupré equation.", "method": "r²SCAN+rVV10 with PAW at 450 eV, in the DFT code. The learned potential PET-MAD searched for the face's reconstruction and the film's placing, and DFT relaxed the lowest that it found, with the ceramic's lower half held and the film's outer layers rigid. There is no dipole correction. Each material's crystal and surface energy, and an insulator's band edges, were calculated once beforehand, and aren't among this design's timed runs.", "check_against_measurements": {"summary": "The work of adhesion was compared with published wetting, mostly read at second hand (Samsonov 1973, Passerone 2006 and 2007, and others). Nearly all is of liquid drops, whose works were divided by 0.78, the median ratio of the liquids' measured tensions to the calculated surface energies. On 18 pairs, changes were 1.21 J/m² off, against 1.36 for predicting none. All 18 were calculated to wet fully, though 13 were measured at over 90°, perhaps on oxidised faces. Each value is then twice the metal's surface energy, whatever the substrate. With one disputed pair, Cu on TiB₂, the method is no better than predicting no change. The height is unchecked. Those pairs are all on TiB₂, ZrB₂ and HfB₂, so the other borides are unchecked, as are films of Sb, Bi and compounds.", "properties": {"work of adhesion": {"bar": "missed, with an error in a change of 1.21 J/m² where at most 0.45 was allowed, and 55% of signs right where 80% were needed", "least_change_taken_as_resolved": "1.3 J/m²"}}}, "warnings": ["This face's ending names its highest atoms, or an ionic crystal's highest cation, which needn't make up its whole outer plane."], "work_of_adhesion_J_per_m2": 1.19, "work_to_part_J_per_m2": 1.33, "work_to_part_before_sides_relax_J_per_m2": 1.62, "work_to_part_by_PET_MAD_J_per_m2": 1.06, "given_back_as_sides_relax_J_per_m2": {"film": 0.25, "ceramic": 0.04}, "contact_angle_degrees": 0, "metal_surface_energy_J_per_m2": 0.59, "ceramic_surface_energy_mean_of_both_faces_J_per_m2": 1.58, "first_layer_above_highest_ceramic_atom_angstrom": 2.4, "first_layer_to_nearest_ceramic_atom": {"Sn–B": {"least_angstrom": 2.45, "mean_angstrom": 2.48, "film_atoms": 10, "film_atoms_near_the_least": 10, "near_means_within_angstrom": 0.35}, "Sn–Al": {"least_angstrom": 4.03, "mean_angstrom": 4.09, "film_atoms": 10, "film_atoms_near_the_least": 10, "near_means_within_angstrom": 0.35}}, "in_the_top_angstrom_of_a_cell_of_the_bare_face": "2 B", "area_angstrom2": 93.1, "film_principal_strains": [0.0204, -0.014], "angle_as_laid_between_film_shortest_in_plane_bond_and_face_shortest_repeat_degrees": 14.6, "k_mesh": [4, 2, 1], "crystals": ["AlB₂ is indexed in P6/mmm, with a = 2.994 Å, c = 3.259 Å, as DFT relaxed it. It started from the Materials Project's entry mp-944, which PET-MAD relaxed first."], "structure_relaxed_by_PET_MAD": {"cell_angstrom": [[-2.994, 5.185, 0.0], [-13.471, -7.777, 0.0], [0.0, 0.0, 30.472]], "elements": ["B", "B", "B", "B", "B", "B", "B", "B", "B", "B", "B", "B", "B", "B", "B", "B", "B", "B", "B", "B", "B", "B", "B", "B", "Al", "Al", "Al", "Al", "Al", "Al", "Al", "Al", "Al", "Al", "Al", "Al", "B", "B", "B", "B", "B", "B", "B", "B", "B", "B", "B", "B", "B", "B", "B", "B", "B", "B", "B", "B", "B", "B", "B", "B", "Al", "Al", "Al", "Al", "Al", "Al", "Al", "Al", "Al", "Al", "Al", "Al", "B", "B", "B", "B", "B", "B", "B", "B", "B", "B", "B", "B", "B", "B", "B", "B", "B", "B", "B", "B", "B", "B", "B", "B", "Al", "Al", "Al", "Al", "Al", "Al", "Al", "Al", "Al", "Al", "Al", "Al", "Sn", "Sn", "Sn", "Sn", "Sn", "Sn", "Sn", "Sn", "Sn", "Sn", "Sn", "Sn", "Sn", "Sn", "Sn", "Sn", "Sn", "Sn", "Sn", "Sn", "Sn", "Sn", "Sn", "Sn", "Sn", "Sn", "Sn", "Sn", "Sn", "Sn", "Sn", "Sn", "Sn", "Sn", "Sn", "Sn", "Sn", "Sn", "Sn", "Sn"], "positions_angstrom": [[-11.978, -3.454, 13.688], [-13.475, -0.864, 13.696], [-8.99, -3.465, 13.707], [-7.494, -0.874, 13.716], [-10.486, -0.877, 13.712], [-8.989, 1.718, 13.712], [-4.502, -0.873, 13.704], [-3.0, 1.721, 13.724], [-5.998, 1.722, 13.708], [-4.502, 4.317, 13.722], [-13.473, -6.05, 13.707], [-14.97, -3.454, 13.714], [-13.475, -4.319, 13.72], [-14.974, -1.734, 13.716], [-10.482, -4.322, 13.708], [-8.983, -1.736, 13.709], [-11.978, -1.729, 13.701], [-10.479, 0.86, 13.711], [-5.987, -1.739, 13.714], [-4.504, 0.854, 13.699], [-7.488, 0.856, 13.707], [-6.002, 3.447, 13.691], [-1.512, 0.86, 13.722], [-3.004, 3.448, 13.712], [-13.472, -2.596, 12.19], [-11.977, -5.188, 12.196], [-10.48, -2.582, 12.188], [-8.979, -0.015, 12.201], [-11.979, 0.009, 12.192], [-7.487, -2.61, 12.2], [-6.005, -0.003, 12.193], [-4.498, 2.585, 12.199], [-7.503, 2.59, 12.187], [-3.001, -0.008, 12.193], [-14.978, -5.182, 12.202], [-16.475, -2.59, 12.204], [-11.972, -3.461, 10.504], [-10.476, -6.053, 10.503], [-8.977, -3.46, 10.514], [-7.481, -0.867, 10.525], [-10.474, -0.867, 10.513], [-5.984, -3.46, 10.526], [-4.487, -0.867, 10.527], [-2.991, 1.725, 10.528], [-5.983, 1.724, 10.526], [-1.494, -0.868, 10.528], [-13.469, -6.054, 10.515], [-14.966, -3.461, 10.517], [-13.468, -4.325, 10.528], [-11.972, -6.917, 10.526], [-10.475, -4.326, 10.525], [-8.977, -1.732, 10.525], [-11.972, -1.733, 10.525], [-7.481, -4.325, 10.523], [-5.984, -1.732, 10.511], [-4.486, 0.861, 10.504], [-7.481, 0.859, 10.51], [-2.989, -1.732, 10.506], [-1.492, 0.86, 10.521], [-2.989, 3.453, 10.518], [-13.471, -2.592, 8.888], [-11.974, -5.185, 8.888], [-10.477, -2.592, 8.888], [-8.981, -0.0, 8.888], [-8.981, -5.185, 8.888], [-7.484, -2.592, 8.888], [-5.987, 0.0, 8.888], [-4.49, 2.592, 8.888], [-4.49, -2.592, 8.888], [-2.994, 0.0, 8.888], [-1.497, 2.592, 8.888], [0.0, 0.0, 8.888], [-11.972, -3.456, 7.261], [-13.469, -0.864, 7.261], [-8.979, -3.456, 7.261], [-7.482, -0.864, 7.261], [-10.476, -0.864, 7.261], [-8.979, 1.728, 7.261], [-4.488, -0.864, 7.261], [-2.992, 1.728, 7.261], [-5.985, 1.728, 7.261], [-4.488, 4.321, 7.261], [-13.469, -6.049, 7.261], [-14.966, -3.456, 7.261], [-13.469, -4.32, 7.26], [-14.966, -1.728, 7.26], [-10.475, -4.32, 7.26], [-8.979, -1.728, 7.26], [-11.972, -1.728, 7.26], [-10.475, 0.865, 7.26], [-5.985, -1.728, 7.26], [-4.488, 0.865, 7.26], [-7.482, 0.865, 7.26], [-5.985, 3.457, 7.26], [-1.495, 0.865, 7.26], [-2.992, 3.457, 7.26], [-13.461, -2.598, 5.5], [-11.964, -5.19, 5.5], [-10.467, -2.598, 5.5], [-8.97, -0.005, 5.5], [-11.964, -0.005, 5.5], [-7.474, -2.598, 5.5], [-5.977, -0.005, 5.5], [-4.48, 2.587, 5.5], [-7.474, 2.587, 5.5], [-2.983, -0.005, 5.5], [-14.958, -5.19, 5.5], [-16.454, -2.598, 5.5], [-8.671, 2.878, 16.119], [-11.318, 1.283, 16.093], [-13.74, -0.673, 16.096], [-16.915, -1.349, 16.063], [-19.116, -3.846, 16.056], [-7.36, 0.176, 16.097], [-10.011, -1.415, 16.106], [-12.481, -3.402, 16.069], [-15.713, -4.112, 16.055], [-17.858, -6.581, 16.085], [-5.726, 1.126, 19.157], [-8.399, -0.477, 19.164], [-11.12, -1.989, 19.156], [-13.796, -3.567, 19.153], [-16.488, -5.124, 19.159], [-7.568, 3.523, 19.154], [-10.237, 1.916, 19.16], [-12.96, 0.403, 19.16], [-15.641, -1.173, 19.157], [-18.334, -2.733, 19.148], [-8.396, 3.019, 22.039], [-11.091, 1.463, 22.039], [-13.785, -0.092, 22.039], [-16.479, -1.648, 22.039], [-19.173, -3.203, 22.039], [-7.573, 0.038, 22.039], [-10.267, -1.518, 22.039], [-12.962, -3.073, 22.039], [-15.656, -4.629, 22.039], [-18.35, -6.184, 22.039], [-5.553, 1.204, 24.972], [-8.247, -0.351, 24.972], [-10.941, -1.907, 24.972], [-13.635, -3.462, 24.972], [-16.329, -5.018, 24.972], [-7.723, 3.408, 24.972], [-10.417, 1.852, 24.972], [-13.111, 0.297, 24.972], [-15.806, -1.259, 24.972], [-18.5, -2.814, 24.972]]}, "structure_relaxed_by_DFT": {"cell_angstrom": [[-2.994, 5.185, 0.0], [-13.471, -7.777, 0.0], [0.0, 0.0, 30.472]], "elements": ["B", "B", "B", "B", "B", "B", "B", "B", "B", "B", "B", "B", "B", "B", "B", "B", "B", "B", "B", "B", "B", "B", "B", "B", "Al", "Al", "Al", "Al", "Al", "Al", "Al", "Al", "Al", "Al", "Al", "Al", "B", "B", "B", "B", "B", "B", "B", "B", "B", "B", "B", "B", "B", "B", "B", "B", "B", "B", "B", "B", "B", "B", "B", "B", "Al", "Al", "Al", "Al", "Al", "Al", "Al", "Al", "Al", "Al", "Al", "Al", "B", "B", "B", "B", "B", "B", "B", "B", "B", "B", "B", "B", "B", "B", "B", "B", "B", "B", "B", "B", "B", "B", "B", "B", "Al", "Al", "Al", "Al", "Al", "Al", "Al", "Al", "Al", "Al", "Al", "Al", "Sn", "Sn", "Sn", "Sn", "Sn", "Sn", "Sn", "Sn", "Sn", "Sn", "Sn", "Sn", "Sn", "Sn", "Sn", "Sn", "Sn", "Sn", "Sn", "Sn", "Sn", "Sn", "Sn", "Sn", "Sn", "Sn", "Sn", "Sn", "Sn", "Sn", "Sn", "Sn", "Sn", "Sn", "Sn", "Sn", "Sn", "Sn", "Sn", "Sn"], "positions_angstrom": [[-11.982, -3.462, 13.695], [-13.48, -0.873, 13.701], [-8.994, -3.467, 13.696], [-7.502, -0.878, 13.702], [-10.491, -0.88, 13.698], [-8.996, 1.716, 13.695], [-4.506, -0.88, 13.693], [-3.002, 1.717, 13.696], [-6.003, 1.716, 13.693], [-4.508, 4.314, 13.699], [-13.478, -6.059, 13.694], [-14.974, -3.462, 13.697], [-13.48, -4.322, 13.699], [-14.976, -1.74, 13.691], [-10.483, -4.328, 13.694], [-8.988, -1.737, 13.698], [-11.979, -1.737, 13.69], [-10.481, 0.859, 13.702], [-5.994, -1.741, 13.698], [-4.503, 0.852, 13.704], [-7.495, 0.855, 13.697], [-6.004, 3.443, 13.695], [-1.512, 0.854, 13.699], [-3.004, 3.442, 13.693], [-13.476, -2.603, 12.224], [-11.978, -5.194, 12.234], [-10.485, -2.588, 12.226], [-8.984, -0.018, 12.236], [-11.983, 0.003, 12.234], [-7.491, -2.612, 12.233], [-6.007, -0.007, 12.234], [-4.501, 2.579, 12.234], [-7.506, 2.588, 12.224], [-3.002, -0.012, 12.226], [-14.981, -5.19, 12.228], [-16.476, -2.596, 12.23], [-11.977, -3.461, 10.513], [-10.48, -6.052, 10.512], [-8.982, -3.461, 10.517], [-7.485, -0.868, 10.527], [-10.479, -0.868, 10.517], [-5.989, -3.461, 10.528], [-4.493, -0.868, 10.534], [-2.997, 1.724, 10.526], [-5.989, 1.724, 10.533], [-1.5, -0.869, 10.526], [-13.473, -6.055, 10.518], [-14.97, -3.463, 10.515], [-13.471, -4.324, 10.528], [-11.975, -6.916, 10.528], [-10.479, -4.325, 10.532], [-8.982, -1.733, 10.526], [-11.976, -1.731, 10.533], [-7.486, -4.325, 10.524], [-5.988, -1.732, 10.514], [-4.492, 0.862, 10.513], [-7.485, 0.859, 10.514], [-2.994, -1.731, 10.513], [-1.496, 0.86, 10.518], [-2.993, 3.453, 10.52], [-13.471, -2.592, 8.888], [-11.974, -5.185, 8.888], [-10.477, -2.592, 8.888], [-8.981, 0.0, 8.888], [-8.981, -5.185, 8.888], [-7.484, -2.592, 8.888], [-5.987, 0.0, 8.888], [-4.49, 2.592, 8.888], [-4.49, -2.592, 8.888], [-2.994, 0.0, 8.888], [-1.497, 2.592, 8.888], [0.0, 0.0, 8.888], [-11.972, -3.456, 7.261], [-13.469, -0.864, 7.261], [-8.979, -3.456, 7.261], [-7.482, -0.864, 7.261], [-10.476, -0.864, 7.261], [-8.979, 1.728, 7.261], [-4.488, -0.864, 7.261], [-2.992, 1.728, 7.261], [-5.985, 1.728, 7.261], [-4.488, 4.321, 7.261], [-13.469, -6.049, 7.261], [-14.966, -3.456, 7.261], [-13.469, -4.32, 7.26], [-14.966, -1.728, 7.26], [-10.475, -4.32, 7.26], [-8.979, -1.728, 7.26], [-11.972, -1.728, 7.26], [-10.475, 0.865, 7.26], [-5.985, -1.728, 7.26], [-4.488, 0.865, 7.26], [-7.482, 0.865, 7.26], [-5.985, 3.457, 7.26], [-1.495, 0.865, 7.26], [-2.992, 3.457, 7.26], [-13.461, -2.598, 5.5], [-11.964, -5.19, 5.5], [-10.467, -2.598, 5.5], [-8.97, -0.005, 5.5], [-11.964, -0.005, 5.5], [-7.474, -2.598, 5.5], [-5.977, -0.005, 5.5], [-4.48, 2.587, 5.5], [-7.474, 2.587, 5.5], [-2.983, -0.005, 5.5], [-14.958, -5.19, 5.5], [-16.454, -2.598, 5.5], [-8.678, 3.005, 16.116], [-11.321, 1.376, 16.097], [-13.733, -0.603, 16.125], [-16.822, -1.41, 16.084], [-19.11, -3.77, 16.082], [-7.45, 0.252, 16.106], [-10.088, -1.36, 16.107], [-12.53, -3.366, 16.097], [-15.707, -4.225, 16.068], [-17.944, -6.556, 16.124], [-5.831, 1.059, 19.13], [-8.518, -0.517, 19.139], [-11.233, -2.063, 19.13], [-13.903, -3.667, 19.12], [-16.592, -5.204, 19.126], [-7.456, 3.584, 19.127], [-10.147, 1.998, 19.137], [-12.856, 0.45, 19.13], [-15.523, -1.139, 19.124], [-18.21, -2.688, 19.114], [-8.391, 3.009, 22.011], [-11.085, 1.454, 22.011], [-13.779, -0.102, 22.011], [-16.473, -1.657, 22.011], [-19.167, -3.213, 22.011], [-7.568, 0.028, 22.011], [-10.262, -1.528, 22.011], [-12.956, -3.083, 22.011], [-15.65, -4.639, 22.011], [-18.344, -6.194, 22.011], [-5.547, 1.194, 24.944], [-8.241, -0.361, 24.944], [-10.935, -1.917, 24.944], [-13.629, -3.472, 24.944], [-16.324, -5.028, 24.944], [-7.717, 3.398, 24.944], [-10.411, 1.842, 24.944], [-13.106, 0.287, 24.944], [-15.8, -1.268, 24.944], [-18.494, -2.824, 24.944]]}, "work_of_adhesion_is_capped": "The calculated work to part is larger than the metal's own work of cohesion, so the work of adhesion is the latter. The work to part is the interface's, and a margin of under about 0.1 J/m² doesn't settle which would break first.", "run_times": ["search of a film's placings with PET-MAD (148 atoms): 103 s on 16 vCPUs (AMD EPYC).", "r²SCAN+rVV10 relaxation of a slab, 5 runs (40 to 148 atoms): 43 to 404 s each on 16 vCPUs (AMD EPYC)."]}